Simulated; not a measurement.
{"formula": "CsLaMnS3", "space_group": "Cmcm", "property": "relaxed structure and formation energy", "method": {"name": "r²SCAN+rVV10", "program": "dft"}, "notes": ["A learned potential took the relaxation's first steps, and DFT finished it. No distortion of lower symmetry was looked for, except any that an order of spins or orbitals brings, so the crystal may be unstable against one.", "The hull is built from a list of measured and predicted phases of these elements, in the same method. Most of those were relaxed by a learned potential and then loosely by DFT, which in a few left the potential's cell as it was.", "In our tests the cohesive energies of 22 transition metals missed by 0.4 eV per atom on average, and a compound carries its elements' errors in proportion.", "A label such as S1 counts that element's sites, in the structure's order.", "Our list of phases has no other structure of this formula, so none was compared.", "Its gap is called direct or indirect in the zone of the magnetic cell, which is twice as large as the crystal's primitive cell and folds its bands.", "Without a U, the gap in r²SCAN+rVV10 of a compound with moments on an open d shell can be several times too narrow.", "r²SCAN+rVV10 can choose the wrong magnetic order, or give one to a crystal that really has none."], "values": {"formation_energy_eV_per_atom": -1.831, "energy_above_hull_meV_per_atom": 33, "cohesive_energy_eV_per_atom": 4.78, "band_gap_eV": 2.03, "gap_is_direct": false, "least_direct_gap_eV": 2.07, "density_g_per_cm3": 3.93, "volume_Å3_per_atom": 29.82, "magnetic_order": "antiferromagnetic", "kind_of_order_is_decided_in_this_method": true, "net_moment_μB_per_formula_unit": 0.0, "dimensions_of_bonding": 3, "is_polar": false, "nearest_neighbours_Å": {"Mn–S": 2.36, "La–S": 2.88, "Cs–S": 3.57}, "neighbours": {"Cs": "8 S (2 at 3.57, 4 at 3.63 and 2 at 4.02 Å) and 2 Mn at 3.96 Å [1 more S at 4.65 Å]", "La": "6 S (4 at 2.88 and 2 at 2.90 Å) [LaS₆ octahedron, angles 84 to 96°]", "Mn": "4 S (2 at 2.36 and 2 at 2.48 Å) [MnS₄ tetrahedron, angles 106 to 118°]", "S1": "2 Mn at 2.48 Å (117° apart), 2 La at 2.90 Å and 2 Cs at 3.57 Å", "S2": "1 Mn at 2.36 Å, 2 La at 2.88 Å and 3 Cs (2 at 3.63 and 1 at 4.02 Å)"}, "shortest_distances_of_other_pairs_Å": {"La–Mn": 3.57}, "lowest_mixture_of_other_formulas": [{"formula": "Cs2Mn3S4", "space_group": "Ibam", "share_of_atoms": 0.5, "formation_energy_eV_per_atom": -1.342, "structure_is_from": "the Materials Project"}, {"formula": "La2S3", "space_group": "Pnma", "share_of_atoms": 0.278, "formation_energy_eV_per_atom": -2.538, "structure_is_from": "the Materials Project"}, {"formula": "CsLaS2", "space_group": "R-3m", "share_of_atoms": 0.222, "formation_energy_eV_per_atom": -2.194, "structure_is_from": "the Materials Project"}], "energy_above_that_mixture_meV_per_atom": 33}, "structure": {"cell": {"a": 4.226, "b": 15.056, "c": 11.248}, "sites": [["Cs", "4c", 0, 0.2614, 0.25], ["La", "4a", 0, 0, 0], ["Mn", "4c", 0, 0.5389, 0.25], ["S", "4c", 0, 0.9523, 0.25], ["S", "8f", 0, 0.3807, 0.5698]], "relaxed_in": "r²SCAN+rVV10", "before_relaxation": {"source": "a calculated one from the Open Quantum Materials Database", "space_group": "Cmcm", "cell": {"a": 4.227, "b": 15.515, "c": 11.168}, "sites": [["Cs", "4c", 0, 0.2581, 0.25], ["La", "4a", 0, 0, 0], ["Mn", "4c", 0, 0.5356, 0.25], ["S", "4c", 0, 0.9495, 0.25], ["S", "8f", 0, 0.3848, 0.572]]}}, "notes_on_the_results": {"notes": ["Through its 6 S, La shares edges with 2 La and 4 Mn, and corners with 2 La (La–S–La 151°). Through its 4 S, Mn shares edges with 4 La, and corners with 2 Mn (Mn–S–Mn 117°). That count leaves out Cs.", "The formation energy is relative to bcc Cs, double hcp La, antiferromagnetic δ-Mn (lower in r²SCAN+rVV10 than its usual form) and orthorhombic S₈."], "on_the_method": {"known_error": "On compounds with a large volume per atom in our tests, it missed measured formation enthalpies by 0.06 eV per atom and volumes by 1.7% on average. Its competing phases and elements may have used any of our builds. Put on one zero, their energies agreed within 0.13 meV per atom in nine of ten, but about one magnetic run in fifty ended in another state."}}, "run_times": {"relaxation_and_ground_state": ["The learned potential PET-OMat, first guess at the structure, which DFT may not use (12 atoms): 8 s on 4 vCPUs (AMD EPYC).", "r²SCAN+rVV10 single point, 7 runs (spin-polarised): from 16 s (12 atoms, 24 k-points, light settings) to 29 s (12 atoms, 24 k-points) on 4 vCPUs (Intel Xeon), summing to 2.3 min.", "r²SCAN+rVV10 single point, 7 runs (spin-polarised): from 4 s (24 atoms, 12 k-points, light settings) to 14 s (24 atoms, 60 k-points) on 16 vCPUs, summing to 69 s.", "r²SCAN+rVV10 relaxation, 2 runs (spin-polarised): 13 s (12 atoms, 24 k-points, 5 steps) and 19 s (24 atoms, 12 k-points, 4 steps) on 16 vCPUs (Intel Xeon).", "r²SCAN+rVV10 single point with band energies, 3 runs (24 atoms, 60 k-points, spin-polarised): from 46 s (bands at 30 k-points) to 81 s (bands at 69 k-points) on 16 vCPUs, summing to 3.0 min.", "Together these used 84 vCPU-minutes."]}}